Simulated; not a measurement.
{"formula": "CaInVCl6", "space_group": "P312", "property": "orbital make-up of the electronic states", "method": {"name": "r²SCAN+U+rVV10 (U = 1 eV on V), with Löwdin's projections of the states", "program": "our DFT code", "known_error": "In our tests on eleven compounds of Cr to Ni, VASP's U, which acts on other orbitals than our DFT code's, gave the d states 1 to 9 points more of the valence edge, in one made the lowest empty state another band's, and moved the d states' centre up by up to 0.4 eV and the anion's p down by up to 0.6 in the five where those were compared, while another choice of orbitals often changes a share by 10 to 60% of itself."}, "notes": ["Our DFT code projects the states on free atoms' orbitals, made orthogonal by Löwdin's method, and our own script averages over energy, so counts and shares are approximate.", "A shell's centre is the mean energy of the middle 80% of its filled states, over all its element's atoms, and its marks are the means around their 10% and 90% points. Its count includes its share of the bonds, so a formally empty shell has one too.", "Energies are from the valence-band top, and states are counted down to −17 eV. A shell may have gaps between its marks, so its centre is a mean and needn't be a level. Weight in a distant band can pull a mark far out, and the centre too.", "The U lowers the filled states of the shell that it acts on and raises the empty ones, so these figures depend on its size.", "The shares of the highest filled and the lowest empty state are means over any states that are degenerate with them. Those within 0.3 eV can differ, since a flatter band nearby can outweigh that state.", "The rest of the states lies in shells that aren't named, such as most elements' outer s, or in no orbital, as between the atoms. Most metals' empty p shells aren't projected on, so their neighbours' counts and shares take in part of that weight.", "The empty d shell of Ca is projected on for the shares, and not for the counts.", "The d shell of Ca is wide enough to take in part of the neighbours' states, so its weight in the filled states can be too high.", "These states are calculated without spin–orbit coupling, which would split In 5p.", "The remaining notes are on the crystal's structure and ground state.", "In our tests on five chlorides and bromides, the gap in r²SCAN with a U was up to 1.5 eV too narrow.", "r²SCAN+U+rVV10 can choose the wrong magnetic order, or give one to a crystal that really has none."], "caution": "The crystal's structure or ground state is in some doubt; see the notes after the results.", "structure": {"cell": {"a": 6.707, "c": 6.599}, "sites": [["Ca", "1a", 0, 0, 0], ["In", "1d", "1/3", "2/3", 0.5], ["V", "1e", "2/3", "1/3", 0], ["Cl", "6l", 0.3691, 0.0485, 0.7882]], "relaxed_in": "r²SCAN+U+rVV10 (U = 1 eV on V)", "starting_structure": "a calculated one from the Alexandria database"}, "values": {"filled_shells": {"In 5s": {"electrons_per_atom": 1.9, "centre_eV": -1.94, "lower_mark_eV": -5.0, "upper_mark_eV": -0.3}, "In 5p": {"electrons_per_atom": 0.7, "centre_eV": null, "lower_mark_eV": null, "upper_mark_eV": -2.4}, "V 3d": {"electrons_per_atom": 3.4, "centre_eV": -2.57, "lower_mark_eV": -5.3, "upper_mark_eV": -0.8}, "Cl 3p": {"electrons_per_atom": 5.6, "centre_eV": -3.09, "lower_mark_eV": -4.4, "upper_mark_eV": -1.9}}, "shares_within_0.3_eV_of_the_valence_band_top_percent": {"In 5s": 46, "Cl 3p": 36, "V 3d": 14, "Ca 3d": 1, "the rest": 3}, "shares_within_0.3_eV_of_the_conduction_band_bottom_percent": {"V 3d": 86, "Cl 3p": 12, "In 5p": 1, "the rest": 1}, "shares_of_the_highest_filled_state_percent": {"In 5s": 53, "Cl 3p": 45, "the rest": 2}, "shares_of_the_lowest_empty_state_percent": {"V 3d": 87, "Cl 3p": 9, "In 5s": 1, "the rest": 3}, "other_spins_edge_below_the_valence_band_top_eV": 0.0, "other_spins_edge_above_the_conduction_band_bottom_eV": 1.2, "top_and_bottom_have_opposite_spins": false}, "ground_state": {"method": "r²SCAN+U+rVV10", "program": "our DFT code", "energy_above_hull_meV_per_atom": 115, "magnetic_order": "ferromagnetic", "kind_of_order_is_decided_in_this_method": false}, "notes_on_the_results": {"notes": ["Part of In 5p lies far down, among the s bands, which pull its lower mark down to −15.3 eV, and can pull its centre too, which comes out at −6.09 eV, so neither is given as a value.", "The remaining notes are on the crystal's structure and ground state.", "The magnetic order is undecided, since the lowest states are too close to rank with confidence.", "The electrons with a U may settle in several states, and this is the lowest that a search found in this cell."]}, "run_times": {"this_property": ["Our DFT code, r²SCAN+U+rVV10 single point with density of states, 2 runs (9 atoms, 5×5×5 k-mesh, 900-point k-mesh for the density of states, spin-polarised): 40 to 67 s each on 16 vCPUs.", "Of these, the runs added for the analysis of the shells (methods run: r²SCAN+U+rVV10) used 18 vCPU-minutes.", "Of these, the runs added for the analysis of the band edges (methods run: r²SCAN+U+rVV10) used 11 vCPU-minutes.", "A calculation may also rest on runs that weren't added for it."]}}